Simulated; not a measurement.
{"film": "Ni", "face": "Ni(111)", "precursor": "Ni(dmap)2", "co_reactants": ["N2H4"], "abbreviations": {"Hdmap": "1-dimethylamino-2-propanol, C5H13NO", "dmap": "1-dimethylamino-2-propoxide, C5H12NO"}, "about": "A calculated cycle of thermal atomic layer deposition (ALD), in growth on one face of the film itself, so it says nothing of nucleation on another material. Its values are calculated, and use a measurement only where they say so. The precursor and the process may never have been tried, and volatility wasn't calculated. * marks an adsorbed species, (g) a gas and (s) a solid. Formulas show which atoms are joined, and no multiple bonds.", "caveat": "In rev-vdW-DF2's tests of this slab with Cl, CO and an adatom, a finer k-mesh than the energies' moved an energy of adsorption by up to 0.01 eV (0.8%), a wider cell (where the site was the same) by 0.007 eV (0.4%), and more held layers by 0.01 eV (0.6%), where the percentages are of those energies' mean size. r²SCAN+rVV10 makes the clean slab a stronger magnet than rev-vdW-DF2 does (0.81 μB an atom against 0.65), and can stand apart on it: counted from CH₄ and H₂, it puts a C atom 0.48 eV higher, against at most 0.13 on the pure metals without spin.", "series": ["Thermal ALD on Ni(111) with N2H4, in which the metal's precursor changes", "Thermal ALD on Ni(111) from Ni(dmap)2, in which the co-reactant changes", "Thermal ALD from Ni(dmap)2 and N2H4, in which the film or its face changes"], "conditions": "Ni(dmap)2 at 10 Pa for 2 s, then N2H4 at 100 Pa for 10 s, each followed by 5 s in vacuum.", "method": {"slab": "The slab was cut from the crystal at rev-vdW-DF2's lattice (a = 3.497 Å), and is 6.1 Å thick, with its lowest 50% of atoms held. It's a magnet in rev-vdW-DF2, with up to 0.7 μB on an atom, and the learned potentials that proposed its structures take no spin.", "dft": "Plane-wave PAW DFT in our DFT code. Each adsorbed fragment and each step was calculated alone on a slab about 11 to 14 Å wide. Learned potentials proposed poses and paths, and rev-vdW-DF2 gave the structures and the adsorbates' harmonic vibrations. r²SCAN+rVV10, optB88-vdW and RPBE are single points on those. optB88-vdW is close kin to rev-vdW-DF2, so their agreement shows little. RPBE has no dispersion, and can leave a molecule unbound on those structures, which acts as a false barrier to its landing, so its kinetics means little for bulky precursors.", "network": "The steps were listed by rule: the loss of each ligand, the scissions of small fragments, chosen transfers of H and of ligands, and the ways to volatile products. A step outside that list may be faster. A metal complex or silane that any of our cycles doses is taken only in the pose in which it lands, even where a step makes it on the face. Some have a form that is lower by 0.2 to about 2 eV, so such a step can be far too slow. A larger ligand breaks down only by the one or two routes that a rough search with the learned potential PET-MAD found easiest, and takes H in one order. That choice matters: for one Ru precursor, adding other cycles' carbon fragments cut the growth 7 to 600 times, and the precursor's own deposition thousands of times.", "rates": "Harmonic transition-state theory, on the adsorbates' own modes less a saddle's lowest, with those under 50 cm⁻¹ raised to that, and ideal gases with their full entropy. There's no tunnelling, and equivalent paths count once. Diffusion and a molecule's landing in its adsorbed state are assumed to have no barrier. An atom joins or leaves a solid, with no barrier, as a bare adatom. On a flat face a lone one usually lies well above the solid, so the last ligand may leave more easily at a real step or island. A metal atom can also do so with one of the face's O, as at a kink, and in a further run with one halogen. Either can give etching, which may or may not be real. Where DFT's layers of a compound film's own elements, or of Al or Zn, gather into islands, atoms also pass straight between those and the solids, which can speed etching as well as growth, though a step's values are a lone adatom's. Other atoms first have to leave theirs.", "simulation": "Our own mean-field rate equations, with 15 sites a nm² and nothing fitted to measurements, ran from the clean face for up to 100 cycles. Residues can go on building up for thousands, so even a growth that isn't marked as still changing may later fall, or stop. By-products never return, one with a metal, Si or B but no C or H leaves no faster than its vapour pressure in that functional allows (where it isn't also a reactant, and the calculated solids and 100 Pa of O2 can make it up; RPBE's is often many powers of ten above the others', and can give false etching), and the face keeps its structure. In a cycle, residues stay on top and block the face, and a solid that their chemical potentials favour is only noted. The precursor was also run by itself, on the steps that all its cycles on this face share, and once more with its metal's carbides, nitrides, oxides and phosphides free to grow and one atomic layer of the film within reach. Any carbon of its own can also become graphite, with no barrier, in a third such run, and in no other. In those three its own O, and its N except on a nitride, are crowded as its other fragments are. No other solid has a surface of its own, so the model can miss the growth of an oxide that ends a real window. The cycles ended sooner only where they repeated exactly, or were very slow to integrate. Any others are marked as still changing if their deposit varied by over 5% plus 0.005 atoms a nm² in the last 30, unless they swing. A swing's mean can depend on the time steps. Bare foreign adatoms that are under 1e-20 a site name no solid, unless the face also holds islands of them, or bare carbon chains.", "crowding": "A fragment's binding weakens as in DFT's layers of it, or of one with the same two or more atoms other than H, and steeply beyond the densest, which a small cell can make too sharp for a large ligand. Any other, and NH3, is raised by the layer's spreading pressure times its van der Waals footprint, and if it's volatile by at most its binding. Any attraction in DFT's layers is left out, unless single atoms gather into islands. A gas with a calculated vapour pressure counts as volatile above 1e-4 Pa, a sharp switch that can itself start or stop the growth. Only this cycle's own layers lend their curves, so another cycle on this face may crowd the same fragment differently. A molecule that may lie on top of the layer takes almost no room, so one that evaporates slowly can pile up past a layer. A metal complex's saddle is raised as its reactants are, and any other by the mean of its two sides. There are no hydrogen bonds between unlike species, so NH3 and H2O are hindered too much. In 5678 of our rev-vdW-DF2 calculations of a fragment or a saddle in a layer of another, made after this rule was chosen, the mean rise was 0.52 eV, and 0.80 eV by this rule, whose mean error was 0.50 eV (77% of the rises' mean size). 40% of those layers were of O, CO, Cl or F, and 75% on pure metals. A full layer can jam, since a step's products need their whole size in it, which can give a false lack of growth. Growth can be very sensitive to those sizes: making one residue 7% smaller cut one cycle's a hundredfold, and giving fragments that differ only in H their own sizes, in place of one, moved some onsets by over 200 K, in several functionals alike. The model also assumes that H crowds only H, that bare metal atoms crowd only each other, that a co-reactant's own O, N, halogen, Si, B, Al or Zn species crowd only each other (but for O beside a halide or oxide precursor), and that all the rest crowd each other. In DFT's layers those groups do crowd each other. The assumption stands in for a real layer's defects and for reactions on top of it, so the groups' amounts can add up to more than a real face holds. One further run has a single group. Where a layer was calculated in two cells, and its lone fragment binds more strongly in the wider one than in the narrower, that gain is left out, as is any smaller repulsion."}, "checks_against_measurements": ["This model missed our pass mark against published processes (70% of each outcome right, and temperatures within 50 K, better than guessing their median and 75% in order). So did an earlier version, whose cases guided its changes. It ran at its own doses, on flat faces, and is fitted to no case, but wasn't built blind to any. Growth counted, self-limited or not, at any temperature that the paper tried, unless one foreign solid stayed favoured. The figures are rev-vdW-DF2's. Its new cases are too few for a pass. Of 6 processes that grew the metal, it grew it in 3, but all of those are just old cases with one more dose. In 6 that grew an oxide or a nitride, it grew no metal, but nothing else either. For 7 precursors, its temperatures of decomposition were a mean 219 K from the published ones (42% of the absolute temperature; +162 K with its sign), or 120 K (23%; +40 K) if their carbon can become graphite, against 85 K for guessing their median. Many of the published ones are only upper bounds, and one is disputed. On the old cases, which are no test of the changes, it grew the metal in 19 of the 24 that did (RPBE in 4, and rev-vdW-DF2 in 2 if every adsorbate crowds every other), and wrongly in 3 of the 11 that didn't. It was off by 78 K (16%; +58 K) in 18 lowest reported temperatures of growth, against 47 K for guessing, and by 267 K (50%; +255 K) in 8 of decomposition, or 126 K (24%; +37 K) with graphite, against 86 K. Temperatures outside 50 to 650 °C count as those ends, and without graphite 9 of the 15 precursors didn't decompose below 650 °C. Most of the processes that grew the metal burn the ligands of Ru, Rh or Ir, and none confirms the model's growth from a chloride, or of a silicide or an aluminide.", "The model also missed our pass mark on published processes for Co, Cu, Ni, Pt, W and four nitrides, with no silicide or aluminide among them. They were listed beforehand, but the model was then changed after runs on closely related cycles, and a few weren't calculated. In rev-vdW-DF2 it grew the metal in 13 of 15 that did (7 if every adsorbate crowds every other, and 4 in RPBE), though two of those were only a Cu precursor's own decomposition. The count stayed at 13 until more of nitrogen's steps were added, which made it 14, but that came after these results had been seen, so the gain is no test. It grew the metal in just 2 of 12 more that had been set aside as poorer tests. It grew a conducting nitride in 2 of 10 that did, and only from 450 °C. Of 28 that gave an oxide, another nitride or nothing, it wrongly grew the conductor in 11 (4 with that crowding), and nothing in 14. With O₂ or O₃ as the only co-reactant, all 12 processes of Co, Cu, Ni and W really gave oxides, but it gave the metal in 7. It was off by a mean 122 K (23% of the absolute temperature; +89 K with its sign) in 11 lowest reported temperatures of growth, most of all on the nitrides, against 79 K for guessing their median. In 11 temperatures of decomposition, many only bounds and none on Cu or Ni, it was off by 264 K (51%; +264 K), or 135 K (26%; +84 K) with graphite, against 66 K. Those figures count as 650 °C the 2 that didn't grow below that, and the 7 that didn't decompose (1 with graphite).", "Against the tabulated enthalpies of 26 whole reactions of 12 precursors (halides, carbonyls and RuO₄), for each molecule of precursor, the mean absolute error was 1.57 eV (47% of the mean size) in rev-vdW-DF2, 1.59 (47%) in r²SCAN+rVV10, 1.94 (57%) in optB88-vdW and 1.76 (52%) in RPBE. Every one was too far uphill in every method, so the methods' spread doesn't show this error. VASP repeated three of them in all but RPBE, and was a further 0.05 to 0.36 eV uphill (2% to 13% of the error). In rev-vdW-DF2, 93 differences between them of over 0.3 eV (5.1 on average) were 15% off, and 95% had the right sign. So rev-vdW-DF2 missed our pass mark (0.5 eV and 15%). For 3 that burn two precursors' ligands, the mean absolute error was 5.53 eV (8.9% of the mean size) in rev-vdW-DF2, 4.46 (7.1%) in r²SCAN+rVV10, 5.67 (9.1%) in optB88-vdW and 4.88 (7.8%) in RPBE. So rev-vdW-DF2 missed our pass mark (the same).", "Against 15 barriers of small molecules on Ru, Rh, Ir and NiAl, derived from measurements (three are those of functionals that match molecular beams, one of them RPBE), the mean absolute error was 0.41 eV (46% of the mean size) in rev-vdW-DF2, 0.50 (55%) in r²SCAN+rVV10, 0.35 (39%) in optB88-vdW and 0.16 (18%) in RPBE. On average rev-vdW-DF2 put the 7 from the gas 0.56 eV (77%) too low, the 5 splittings on the surface 0.29 eV (31%) too low and the 3 recombinations 0.28 eV (22%) too high. In rev-vdW-DF2, 29 differences between them of over 0.2 eV (0.87 on average) were 58% off, and 86% had the right sign. So rev-vdW-DF2 missed our pass mark (0.2 eV and 25%, with differences under 50% off and 85% right in sign). RPBE met it. Trends between faces are barely tested. No measured case had a halogen, a precursor or a large ligand, or was on Mo or a silicide.", "Against 9 binding energies of H, O and small molecules on Ru, Rh and Ir, derived from measurements, the mean absolute error was 0.33 eV (29% of the mean size) in rev-vdW-DF2, 0.49 (43%) in r²SCAN+rVV10, 0.33 (29%) in optB88-vdW and 0.29 (25%) in RPBE. In rev-vdW-DF2, all of them were too strong. RPBE's error is mostly that of NH₃ and two alkanes, which it binds too weakly or not at all. In rev-vdW-DF2, 7 differences between them of over 0.2 eV (0.61 on average) were 25% off, and 100% had the right sign. So rev-vdW-DF2 missed our pass mark (0.2 eV and 25%, with differences under 50% off and 85% right in sign). Trends between faces are barely tested. No measured case had a halogen, a precursor or a large ligand, or was on Mo or a compound."], "this_network": {"fragments": 80, "steps": {"with a saddle": 133, "with no saddle on their lowest proposed path": 2}, "layers": 17}, "how_steps_are_given": "Each functional's list is the reaction energy and the barrier (electronic, in eV), and log10 of the rate constant per second at 200, 300 and 400 °C. All are for the bare face, and count from reactants that lie apart, so crowding changes them. A rate is the constant times each reactant's coverage, and a landing's is for one site at its dose's pressure. The bonds and the prefactor are rev-vdW-DF2's, and the prefactor goes with the electronic barrier at 300 °C. The lists of fastest steps rank only scissions, chosen transfers and desorption, and not additions or most other reverse steps, which may be faster.", "cycle": {"simulation": "rev-vdW-DF2's at 325 °C", "outcome": "self-limited growth", "its last cycle's balance for each Ni atom, to two figures, without traces but with side reactions, which an endless supply of gas can make huge": "Ni(dmap)2(g) + 41 N2H4(g) → Ni(s) + 1.9 CH3N(CH3)CH2C(CH3)O(g) + 0.046 NHNH(g) + 0.37 HCN(g) + 83 H2(g) + 40 N2(g)", "route": "One closed route along that cycle's net flows, for one unit of Ni. Others run beside it, so its net reaction needn't be the balance. On balance this route takes up no N2H4.", "net": {"reaction": "Ni(dmap)2(g) → Ni(s) + 2 CH3N(CH3)CH2C(CH3)O(g) + H2(g)", "electronic energy, and free energy at 200, 300 and 400 °C with each gas at 1 bar, in eV": {"rev-vdW-DF2": [1.03, -1.21, -1.61, -2.01], "r²SCAN+rVV10": [1.39, -0.84, -1.24, -1.64], "optB88-vdW": [1.13, -1.11, -1.51, -1.9], "RPBE": [0.17, -2.07, -2.47, -2.86]}, "agreement": "The functionals agree on the sign at 300 °C, where they differ by up to 1.23 eV, or 72% of its mean size.", "by_other_methods": {"about": "Enthalpy at 298 K, partly from measurement. The gases and the solid's free atoms are in each method, in Gaussians, with rev-vdW-DF2's vibrations. The atoms condense by their elements' measured enthalpies of sublimation (CRC Handbook, 2000), and a compound forms from its elements in rev-vdW-DF2. It has no spin–orbit coupling, whose lowering of a heavy atom would put deposition further downhill. No rate or simulation uses it. Against the tabulated enthalpies of 12 reductions of gaseous halides and oxides by H₂, the mean absolute error was 0.46 eV (20% of the mean size) in ωB97M-V, 0.55 (23%) in ωB97M(2) and 0.35 (15%) in CCSD(T). So ωB97M-V missed our pass mark (0.5 eV and 15%). On the 26 reactions by which the slabs' methods were checked, the mean absolute error was 0.72 eV (21% of the mean size) in ωB97M-V, 0.85 (25%) in ωB97M(2) and 0.32 (9.4%) in CCSD(T). On the 3 that burn ligands, the mean absolute error was 1.68 eV (2.7% of the mean size) in ωB97M-V, 1.68 (2.7%) in ωB97M(2) and 0.32 (2.1%) in CCSD(T) (on the 1 that gave a value). No scored case had Rh or Ir. The double hybrid ωB97M(2) can break down on Ni and Co complexes: it gives 4.0 eV for Ni(CO)4 → Ni + 4 CO, over twice CCSD(T)'s 1.9. No scored case had Co.", "enthalpy_at_25_°C_eV": {"CCSD(T)": 1.46, "ωB97M-V": 0.66, "ωB97M(2)": 1.64}}}, "doses": [{"dose": "Ni(dmap)2", "sum": "Ni(dmap)2(g) → Ni(s) + 2 CH3N(CH3)CH2C(CH3)O(g) + H2(g)", "steps": [{"step": "Ni(dmap)2(g) → Ni(dmap)2*", "rev-vdW-DF2": [-2.28, 0.0, 3.7, 3.7, 3.6], "r²SCAN+rVV10": [-2.98, 0.0, 3.7, 3.7, 3.6], "optB88-vdW": [-2.53, 0.0, 3.7, 3.7, 3.6], "RPBE": [0.22, 0.22, -3.9, -3.4, -3.0]}, {"step": "Ni(dmap)2* → Ni(CH3N(CH3)CH2C(CH3)O)(dmap)* + H*", "rev-vdW-DF2": [-0.42, 0.79, 7.4, 8.6, 9.5], "r²SCAN+rVV10": [-0.34, 1.04, 4.7, 6.4, 7.7], "optB88-vdW": [-0.31, 0.86, 6.6, 8.0, 9.0], "RPBE": [0.09, 0.63, 9.1, 10.0, 10.7], "bonds_at_the_saddle": "C–H 1.68 Å", "log10_prefactor": 15.6}, {"step": "Ni(CH3N(CH3)CH2C(CH3)O)(dmap)* → Ni(dmap)* + CH3N(CH3)CH2C(CH3)O*", "note": "Its lowest proposed path had no saddle. Any further barrier is the height of a pose on that path over the lowest one.", "rev-vdW-DF2": [0.13, 0.61, 7.5, 8.7, 9.6], "r²SCAN+rVV10": [0.05, 0.53, 8.3, 9.4, 10.2], "optB88-vdW": [0.16, 0.57, 7.9, 9.0, 9.9], "RPBE": [-0.26, 0.49, 8.8, 9.8, 10.5], "log10_prefactor": 14.1}, {"step": "Ni(dmap)* → Ni(CH3N(CH3)CH2C(CH3)O)* + H*", "rev-vdW-DF2": [0.11, 0.9, 5.8, 7.2, 8.2], "r²SCAN+rVV10": [0.34, 1.04, 4.4, 6.0, 7.2], "optB88-vdW": [0.17, 0.95, 5.3, 6.8, 7.8], "RPBE": [0.05, 0.99, 4.9, 6.4, 7.5], "bonds_at_the_saddle": "C–H 1.62 Å", "log10_prefactor": 15.1}, {"step": "Ni(CH3N(CH3)CH2C(CH3)O)* → Ni* + CH3N(CH3)CH2C(CH3)O*", "rev-vdW-DF2": [0.37, 0.68, 3.7, 4.9, 5.8], "r²SCAN+rVV10": [0.16, 0.35, 7.2, 7.8, 8.2], "optB88-vdW": [0.4, 0.71, 3.4, 4.7, 5.6], "RPBE": [1.12, 1.53, -5.4, -2.6, -0.6], "bonds_at_the_saddle": "Ni–O 2.56 Å", "log10_prefactor": 10.9}, {"step": "CH3N(CH3)CH2C(CH3)O* → CH3N(CH3)CH2C(CH3)O(g)", "times": "2", "rev-vdW-DF2": [1.6, 1.6, 3.7, 6.5, 8.5], "r²SCAN+rVV10": [2.11, 2.11, -1.7, 2.1, 4.8], "optB88-vdW": [1.68, 1.68, 2.9, 5.9, 7.9], "RPBE": [-0.38, 0.0, 13.0, 13.1, 13.1], "log10_prefactor": 20.6}, {"step": "2 H* → H2*, with no saddle by assumption", "note": "Many starts of H2* fell apart as they relaxed on the learned potential PET-MAD, so the simulation lets it split and rejoin with no saddle, beside any path that has one. DFT didn't test that.", "reaction_energy_eV": {"rev-vdW-DF2": 0.82, "r²SCAN+rVV10": 0.85, "optB88-vdW": 0.79, "RPBE": 0.76}}, {"step": "H2* → H2(g)", "rev-vdW-DF2": [0.26, 0.26, 11.8, 12.2, 12.4], "r²SCAN+rVV10": [0.35, 0.35, 10.9, 11.4, 11.7], "optB88-vdW": [0.2, 0.2, 12.5, 12.7, 12.9], "RPBE": [0.0, 0.0, 13.0, 13.1, 13.1], "log10_prefactor": 14.4}, {"step": "Ni* → Ni(s)", "reaction_energy_eV": {"rev-vdW-DF2": -1.17, "r²SCAN+rVV10": -1.26, "optB88-vdW": -1.11, "RPBE": -1.05}}]}]}, "competing_reactions": {"fastest_steps_of_each_reactant_and_ligand": {"Ni(dmap)2*": [{"step": "Ni(dmap)2* → Ni(CH3N(CH3)CH2C(CH3)O)(dmap)* + H*", "values": "as above"}, {"step": "Ni(dmap)2* → Ni(CH3N(CH2)CH2CH(CH3)O)(dmap)* + H*", "rev-vdW-DF2": [-0.37, 0.81, 5.6, 6.8, 7.7], "r²SCAN+rVV10": [-0.42, 0.89, 4.8, 6.2, 7.2], "optB88-vdW": [-0.21, 0.92, 4.5, 5.9, 6.9], "RPBE": [0.2, 1.14, 2.1, 4.0, 5.3], "bonds_at_the_saddle": "C–H 1.53 Å", "log10_prefactor": 14.0}, {"step": "Ni(dmap)2* + H* → Ni(dmap)* + Hdmap*", "note": "Its top is the highest of several saddles.", "rev-vdW-DF2": [0.39, 0.95, 4.1, 5.8, 7.0], "r²SCAN+rVV10": [0.66, 1.14, 2.0, 4.1, 5.5], "optB88-vdW": [0.41, 0.99, 3.7, 5.4, 6.7], "RPBE": [-0.14, 1.03, 3.2, 5.0, 6.3], "bonds_at_the_saddle": "Ni–O 1.96 Å, O–H 1.44 Å", "log10_prefactor": 14.1}, {"step": "Ni(dmap)2* → Ni(dmap)2(g)", "rev-vdW-DF2": [2.28, 2.28, -6.0, -1.9, 1.1], "r²SCAN+rVV10": [2.98, 2.98, -13.4, -7.9, -4.1], "optB88-vdW": [2.53, 2.53, -8.7, -4.0, -0.8], "RPBE": [-0.22, 0.0, 13.0, 13.1, 13.1], "log10_prefactor": 18.2}], "N2H4*": [{"step": "N2H4* → 2 NH2*", "rev-vdW-DF2": [-1.44, 0.54, 9.0, 9.8, 10.4], "r²SCAN+rVV10": [-1.59, 0.63, 8.0, 9.0, 9.7], "optB88-vdW": [-1.46, 0.48, 9.6, 10.3, 10.9], "RPBE": [-1.36, 0.51, 9.3, 10.1, 10.7], "bonds_at_the_saddle": "N–N 2.11 Å", "log10_prefactor": 14.5}, {"step": "dmap* + N2H4* → Hdmap* + NH2NH*", "note": "Its top is the highest of several saddles.", "rev-vdW-DF2": [0.33, 0.78, 6.2, 7.4, 8.2], "r²SCAN+rVV10": [0.6, 0.99, 4.0, 5.5, 6.7], "optB88-vdW": [0.34, 0.75, 6.4, 7.6, 8.4], "RPBE": [0.07, 0.74, 6.6, 7.7, 8.5], "bonds_at_the_saddle": "N–H 1.35 Å, O–H 1.15 Å", "log10_prefactor": 14.2}, {"step": "N2H4* → NH2NH* + H*", "rev-vdW-DF2": [-0.51, 0.92, 6.0, 7.3, 8.2], "r²SCAN+rVV10": [-0.64, 1.0, 5.1, 6.6, 7.6], "optB88-vdW": [-0.47, 0.96, 5.5, 6.9, 7.9], "RPBE": [-0.36, 0.99, 5.2, 6.6, 7.7], "bonds_at_the_saddle": "N–H 1.57 Å", "log10_prefactor": 15.4}, {"step": "N2H4* → N2H4(g)", "rev-vdW-DF2": [1.29, 1.29, 4.2, 6.4, 7.9], "r²SCAN+rVV10": [1.46, 1.46, 2.3, 4.8, 6.6], "optB88-vdW": [1.28, 1.28, 4.3, 6.5, 8.0], "RPBE": [0.39, 0.39, 13.0, 13.1, 13.1], "log10_prefactor": 17.7}], "dmap*": [{"step": "dmap* + N2H4* → Hdmap* + NH2NH*", "values": "as above"}, {"step": "dmap* → CH3N(CH3)CH2C(CH3)O* + H*", "rev-vdW-DF2": [0.16, 0.87, 5.5, 6.9, 7.9], "r²SCAN+rVV10": [0.29, 1.0, 4.2, 5.8, 7.0], "optB88-vdW": [0.25, 0.97, 4.5, 6.1, 7.2], "RPBE": [0.39, 1.01, 4.1, 5.7, 6.8], "bonds_at_the_saddle": "C–H 1.50 Å", "log10_prefactor": 14.6}, {"step": "dmap* → CH3N(CH2)CH2CH(CH3)O* + H*", "rev-vdW-DF2": [0.04, 0.88, 5.1, 6.4, 7.4], "r²SCAN+rVV10": [0.11, 0.9, 4.9, 6.3, 7.3], "optB88-vdW": [0.13, 0.99, 3.9, 5.5, 6.6], "RPBE": [0.28, 1.08, 2.9, 4.6, 5.9], "bonds_at_the_saddle": "C–H 1.53 Å", "log10_prefactor": 14.2}]}, "the_precursor_alone": {"about": "One dose and purge of the precursor on the clean face at 400 °C, in rev-vdW-DF2's simulation.", "gases_given_off_less_taken_up_per_nm2": {"CH3N(CH3)CH2C(CH3)O(g)": 92, "H2(g)": 63, "Ni(dmap)2(g)": -48, "HCN(g)": 3.1, "CO(g)": 2.8, "CO2(g)": 0.14, "C2H2(g)": 0.03}, "left_on_each_nm2": {"C2*": 4.7, "C*": 0.093}, "one_of_its_routes": "Ni(dmap)2(g) → Ni(s) + 2 CH3N(CH3)CH2C(CH3)O(g) + H2(g)", "steps": [{"step": "Ni(dmap)2(g) → Ni(dmap)2*", "values": "as above"}, {"step": "Ni(dmap)2* → Ni(CH3N(CH3)CH2C(CH3)O)(dmap)* + H*", "values": "as above"}, {"step": "Ni(CH3N(CH3)CH2C(CH3)O)(dmap)* → Ni(dmap)* + CH3N(CH3)CH2C(CH3)O*", "values": "as above"}, {"step": "Ni(dmap)* → Ni(CH3N(CH3)CH2C(CH3)O)* + H*", "values": "as above"}, {"step": "Ni(CH3N(CH3)CH2C(CH3)O)* → Ni* + CH3N(CH3)CH2C(CH3)O*", "values": "as above"}, {"step": "CH3N(CH3)CH2C(CH3)O* → CH3N(CH3)CH2C(CH3)O(g)", "times": "2", "values": "as above"}, {"step": "2 H* → H2*, with no saddle by assumption", "values": "as above"}, {"step": "H2* → H2(g)", "values": "as above"}, {"step": "Ni* → Ni(s)", "values": "as above"}]}, "by_thermodynamics": {"about": "Each reactant's most favourable overall reaction by itself or with the film, whatever its rate, among the calculated solids and this network's gases, by rev-vdW-DF2's free energy at 300 °C.", "Ni(dmap)2": {"reaction": "Ni(dmap)2(g) → Ni(s) + 3 C(s) + CO2(g) + N2(g) + 6 CH4(g)", "electronic energy, and free energy at 200, 300 and 400 °C with each gas at 1 bar, in eV": {"rev-vdW-DF2": [-3.19, -8.85, -9.89, -10.92], "r²SCAN+rVV10": [-3.03, -8.68, -9.73, -10.75], "optB88-vdW": [-3.25, -8.9, -9.94, -10.97], "RPBE": [-5.11, -10.76, -11.8, -12.83]}, "agreement": "The functionals agree on the sign at 300 °C, where they differ by up to 2.07 eV, or 20% of its mean size."}, "N2H4": {"reaction": "N2H4(g) → 2 H2(g) + N2(g)", "electronic energy, and free energy at 200, 300 and 400 °C with each gas at 1 bar, in eV": {"rev-vdW-DF2": [-0.21, -1.88, -2.13, -2.38], "r²SCAN+rVV10": [-0.06, -1.73, -1.98, -2.23], "optB88-vdW": [-0.34, -2.0, -2.25, -2.51], "RPBE": [-0.4, -2.07, -2.32, -2.57]}, "agreement": "The functionals agree on the sign at 300 °C, where they differ by up to 0.34 eV, or 16% of its mean size."}}, "decomposition_in_the_gas": {"method": "Single points in Gaussian bases in our DFT code, on PBE0-D3(BJ) structures, for the single steps that a search with the learned potential OrbMol-v2 found likeliest. Saddles have transition-state theory's rates, and bonds that break without one a ceiling, from rejoining at every collision. The rates are for 10 Pa of the vapour in 100 Pa of N2, and are forward ones alone, so less is lost where the products rejoin. Surfaces, chains and routes of several steps aren't counted, and can be far faster. Against 5 measured rates of silanes' and aluminium alkyls' eliminations at high pressure, the rates were off by a mean factor of 18.1 in ωB97M-V, 19.8 in PBE0-D3(BJ) and 86.0 in r²SCAN-D4. As free-energy barriers, in ωB97M-V, 8 differences between them of over 0.2 eV (0.68 on average) were 29% off, and 100% had the right sign. So ωB97M-V missed our pass mark (tenfold, with differences under 50% off and 85% right in sign). No transition metal's rate was checked, nor the slowing at low pressure. These rates aren't in the simulation.", "Ni(dmap)2": {"fastest_at_400_°C": "Ni(dmap)2 → NiH(dmap) + CH3N(CH3)CH2C(CH3)O", "doubts": ["Some of these results are doubtful; see the notes after them."], "log10 of the calculated channels' forward rate per second at 200, 300 and 400 °C": {"ωB97M-V": [-4.7, -1.4, 0.9], "PBE0-D3(BJ)": [-3.3, -0.3, 1.9], "r²SCAN-D4": [-3.3, 0.2, 2.5], "ωB97M(2)": [-8.7, -3.2, 0.1], "CCSD(T)": [-6.8, -1.6, 0.8]}, "notes_on_the_results": {"doubts": ["The total lacks Ni(dmap)2 → Ni(dmap)(CH3) + CH3N(CH3)CH2CHO, which has no rate but may be faster.", "The fastest channel, Ni(dmap)2 → NiH(dmap) + CH3N(CH3)CH2C(CH3)O, needs a change of spin, so its real rate may be lower by many powers of ten.", "ωB97M-V's energy of Ni(dmap)2 → NiH(dmap) + CH3N(CH3)CH2C(CH3)O is 44 kJ/mol below CCSD(T)'s 293 (both electronic), so the main value is unsure.", "The energy of Ni(dmap)2 → NiH(dmap) + CH3N(CH3)CH2C(CH3)O by ωB97M(2) lies 49 kJ/mol outside the other functionals' 243 to 262 (all electronic). Either side may be wrong."]}}, "N2H4": {"fastest_at_400_°C": "N2H4 → 2 NH2", "doubts": ["The total lacks N2H4 → NHNH + H2, which has no rate but may be faster."], "log10 of a ceiling on the calculated channels' forward rate per second at 200, 300 and 400 °C": {"ωB97M-V": [-16.7, -11.6, -8.0], "PBE0-D3(BJ)": [-16.1, -11.1, -7.6], "r²SCAN-D4": [-13.5, -9.0, -5.9], "ωB97M(2)": [-16.8, -11.7, -8.1], "CCSD(T)": [-15.6, -10.7, -7.3]}}}}, "simulated_growth": {"about": "Simulated every 25 °C. Growth is the metal's atoms a nm² in the last cycle, and counts from 0.15. It's unlimited, as in chemical vapour deposition, if it's over 30 or if a dose of the precursor by itself still deposits over a quarter as much after 200 to 1,900 s of it, on the shared steps, which lack any traps or routes that this cycle's add. That deposit may then still be changing, by tenfold or more. What one reactant deposits otherwise is named at about that share, and etching is a net loss of the metal. Such rates assume an endless supply of gas. Self-limited growth needn't be saturated, since the cycle may clear the residues that stop a reactant by itself. A window is where growth is self-limited, the metal's share of the deposit is within 9 at.% of the film's, the precursor doesn't go on depositing with its residues, and no foreign solid is named. One is named only if it's favoured at the end of every dose (in unlimited growth, of the precursor's), among the elements and the incomplete set of compounds, nearly all binary, that were calculated. The face also has to hold over one atom a nm² of each of its foreign elements, even if only in whole ligands, so a solid may be favoured within a window too. Of several, the one that gains most for each of its atoms is named, though another may be more stable. Wherever growth passed those tests as self-limited, up to five cycles were also run with the precursor's dose 100 times as long, and likewise with that of any co-reactant with Al or Zn. The precursor's part of a deposit is its metal, and that co-reactant's is all the rest. Unless that part was then under 4.5 atoms a nm², or under 7.5 times the usual growth, whole runs followed with the dose 10 and 100 times as long, and one that swings gives its mean. A rise from one length to the next is steep if each usual dose's length adds over 0.15 atoms a nm², and over a quarter of the usual growth. Growth doesn't count as self-limited where that part passes 45 atoms a nm² (80 for the precursor on a metal, with a co-reactant of Si or B, or with one of Al or Zn where the precursor alone deposits under 0.15) with or after a steep rise, even if it then levels off. Where the hundredfold dose gave under 45, but over 13.5 and over 22.5 times the usual growth, a dose 1,000 times as long was run too, which counts only if its own rise is steep. All those runs start from the clean face, which a longer dose can poison sooner, so a rise can be missed. The amounts are given up to 400 °C, and not for the further runs. All four functionals put every checked deposition from a halide, a carbonyl or RuO4 too far uphill, by about half of its enthalpy's mean size, so a lack of growth, or etching, may be false even where they agree.", "doubt": "With no Hubbard U, rev-vdW-DF2 forms NiO from its elements with a static energy of -1.50 eV, 40% less in size than r²SCAN+rVV10's -2.51, so it may miss an oxide. The precursor's carbon has no sink in the model's main runs, so any that stays shuts the face, and limits the growth by assumption. A lack of deposition by the precursor alone, or a window's upper end, is therefore no sign that it's stable. In the other limit, if its carbon can also become graphite with no barrier, which may be too easy, the precursor alone first goes on depositing at 150 °C in rev-vdW-DF2. Only bare C atoms and chains become graphite, so any other fragments can jam the face, and delay that by over 100 K. Growth counts as self-limited at 300 to 325 °C in rev-vdW-DF2, but may not be saturated, since at up to 100 K less the deposit rises steeply with a longer dose. Near or below the simulated amounts of N*, DFT's layers rebuild the face or react, so their saturation is unsure, and a real face may go on reacting. Whether rev-vdW-DF2 has a window rests on which adsorbates are assumed to crowd each other.", "rev-vdW-DF2": {"outcomes": {"50 to 100 °C": "no growth of Ni, with solid C favoured", "125 to 150 °C": "self-limited growth, with solid C favoured", "175 to 225 °C": "self-limited growth, with solid Ni3N (which is unstable to its elements at 300 °C, and so stands for an impure film) favoured; the precursor by itself deposits more if its residues can form Ni3C (which is unstable to its elements at 300 °C, and so stands for an impure film)", "250 °C": "growth, with solid Ni3N (which is unstable to its elements at 300 °C, and so stands for an impure film) favoured; the deposit rises steeply with a longer dose of Ni(dmap)2, to several layers; the precursor by itself deposits more if its residues can form Ni3C (which is unstable to its elements at 300 °C, and so stands for an impure film)", "275 °C": "growth, with solid Ni3N (which is unstable to its elements at 300 °C, and so stands for an impure film) favoured; the deposit rises steeply with a longer dose of Ni(dmap)2, to several layers", "300 to 325 °C": "self-limited growth", "350 to 550 °C": "unlimited growth, with solid C favoured", "575 to 650 °C": "unlimited growth, with solid C favoured; the precursor by itself deposits more if its residues can form Ni3C (which is unstable to its elements at 300 °C, and so stands for an impure film)"}, "°C": [100, 150, 200, 250, 300, 350, 400], "Ni in a cycle": [0.0075, 0.37, 0.56, 1.6, 12, 49, 63], "Ni from the precursor alone, with no sink for its carbon": [0, 0, 0, 0.0098, 0.024, 0.048, 0.12], "the same if its residues can form solids": [0, 0, 0.37, 0.51, 0.67, 0.75, 0.88], "Ni from the precursor alone, if its residues can form solids, and its carbon graphite, with no barrier": [0, 0.19, 0.34, 0.46, 0.6, 0.7, 0.84], "atoms a nm² in a cycle with longer doses of Ni(dmap)2": {"150 °C": {"times as long": [1, 10, 100], "Ni": [0.37, 1.7, 8.8]}, "175 °C": {"times as long": [1, 10, 100, 1000], "Ni": [0.61, 2.7, 18, 53]}, "200 °C": {"times as long": [1, 10, 100, 1000], "Ni": [0.56, 2.6, 29, 73]}, "225 °C": {"times as long": [1, 10, 100, 1000], "Ni": [0.74, 4.4, 38, 100]}, "250 °C": {"times as long": [1, 10, 100], "Ni": [1.6, 6.1, 69]}, "275 °C": {"times as long": [1, 10, 100], "Ni": [2.5, 32, 77]}}, "C left in broken ligands by its first dose": [11, 11, 11, 9.6, 7.8, 8.6, 9.5], "at_100_°C_where_the_cycles_give_no_growth": {"left_on_each_nm2": {"N*": 9.3, "CH3N(C)CH2CCH*": 2.1, "O*": 2.1, "CH3N(C)CHC*": 0.21}, "most_limiting_step": "Ni(dmap)2* → Ni(CH3N(CH3)CH2C(CH3)O)(dmap)* + H*, in the dose and purge of Ni(dmap)2. Its barrier on the bare face is 0.79 eV. Made ten times faster both ways, it raises the growth a few cycles later from 0.0089 to 0.064, the most of 24 tried that pile up no residue. Over the last 20 of 200 more cycles the mean growth is 0.094 with that haste, and 0.027 without."}}, "r²SCAN+rVV10": {"outcomes": {"50 to 150 °C": "no growth of Ni, with solid C favoured", "175 to 225 °C": "self-limited growth, with solid C favoured", "250 to 650 °C": "self-limited growth"}, "°C": [100, 150, 200, 250, 300, 350, 400], "Ni in a cycle": [0, 0.1, 2.3, 2.8, 3.1, 2.7, 3.3], "Ni from the precursor alone, with no sink for its carbon": [0, 0, 0, 0, 0, 0, 0], "Ni from the precursor alone, if its residues can form solids, and its carbon graphite, with no barrier": [0.021, 0.028, 1.9, 11, 120, 1100, 7400], "C left in broken ligands by its first dose": [11, 12, 11, 9.3, 9.0, 9.1, 9.5], "at_150_°C_where_the_cycles_give_no_growth": {"left_on_each_nm2": {"N*": 6.1, "NH*": 3.4, "CH3N(C)CH2CCH*": 2.9, "CN*": 0.65}, "most_limiting_step": "CH3N(C)CH2CCH* → CH3N(C)CH2C* + CH*, in the dose and purge of N2H4. Its barrier on the bare face is 1.27 eV. Made ten times faster both ways, it raises the growth a few cycles later from 0.1 to 0.31, the most of 39 tried that pile up no residue. Over the last 20 of 200 more cycles the mean growth is 0.35 with that haste, and 0.1 without."}}, "optB88-vdW": {"outcomes": {"50 to 100 °C": "no growth of Ni, with solid C favoured", "125 to 150 °C": "self-limited growth, with solid C favoured", "175 °C": "self-limited growth, with solid Ni3N (which is unstable to its elements at 300 °C, and so stands for an impure film) favoured", "200 to 275 °C": "growth, with solid Ni3N (which is unstable to its elements at 300 °C, and so stands for an impure film) favoured; the deposit rises steeply with a longer dose of Ni(dmap)2, to several layers; the precursor by itself deposits more if its residues can form Ni3C (which is unstable to its elements at 300 °C, and so stands for an impure film)", "300 °C": "growth; the deposit rises steeply with a longer dose of Ni(dmap)2, to several layers", "325 to 650 °C": "unlimited growth, with solid C favoured"}, "°C": [100, 150, 200, 250, 300, 350, 400], "Ni in a cycle": [0.01, 0.69, 2.0, 2.6, 15, 64, 80], "Ni from the precursor alone, with no sink for its carbon": [0.024, 0, 0.021, 0.27, 0.66, 3.6, 12], "the same if its residues can form solids": [0.024, 0, 0.84, 2.0, 3.5, 4.1, 4.4], "Ni from the precursor alone, if its residues can form solids, and its carbon graphite, with no barrier": [0.024, 0.25, 0.8, 1.8, 2.9, 3.6, 4.0], "atoms a nm² in a cycle with longer doses of Ni(dmap)2": {"150 °C, where a longer dose's amounts are still changing": {"times as long": [1, 10, 100], "Ni": [0.69, 1.6, 7.8]}, "175 °C": {"times as long": [1, 10, 100], "Ni": [1.3, 4.5, 26]}, "200 °C": {"times as long": [1, 10, 100], "Ni": [2.0, 8.3, 52]}, "225 °C": {"times as long": [1, 10, 100], "Ni": [2.0, 12, 72]}, "250 °C": {"times as long": [1, 10, 100], "Ni": [2.6, 19, 110]}, "275 °C": {"times as long": [1, 10, 100], "Ni": [3.9, 52, 150]}, "300 °C": {"times as long": [1, 10, 100], "Ni": [15, 80, 200]}}, "still_changing_in_the_last_cycle": "100 and 150 °C", "C left in broken ligands by its first dose": [11, 11, 11, 10, 7.4, 8.9, 9.4], "at_100_°C_where_the_cycles_give_no_growth": {"left_on_each_nm2": {"N*": 9.4, "O*": 2.0, "CH3N(C)CH2CCH*": 1.9, "CH3N(C)CH2CH(CH3)O*": 0.33}, "most_limiting_step": "Ni(dmap)2* → Ni(CH3N(CH3)CH2C(CH3)O)(dmap)* + H*, in the dose and purge of Ni(dmap)2. Its barrier on the bare face is 0.86 eV. Made ten times faster both ways, it raises the growth a few cycles later from 0.0065 to 0.047, the most of 25 tried that pile up no residue. Over the last 20 of 200 more cycles the mean growth is 0.014 with that haste, and 0.0025 without."}}, "RPBE": {"outcomes": {"50 to 650 °C": "no growth of Ni"}, "°C": [100, 150, 200, 250, 300, 350, 400], "Ni in a cycle": [0, 0, 0, 0, 0, 0, 0], "Ni from the precursor alone, with no sink for its carbon": [0, 0, 0, 0, 0, 0, 0], "Ni from the precursor alone, if its residues can form solids, and its carbon graphite, with no barrier": [0, 0, 0, 0, 0, 0, 0], "C left in broken ligands by its first dose": [0, 0, 0, 0, 0, 0, 0], "at_400_°C_where_the_cycles_give_no_growth": {"left_on_each_nm2": {"N*": 1.8}, "most_limiting_step": "Ni(dmap)2* → Ni(CH3N(CH3)CH2C(CH3)O)(dmap)* + H*, in the dose and purge of Ni(dmap)2. Its barrier on the bare face is 0.63 eV. Made ten times faster both ways, it raises the growth a few cycles later from 0.0001 to 0.00099, the most of 24 tried that pile up no residue. Over the last 20 of 200 more cycles the mean growth is 0.00099 with that haste, and 0.0001 without."}}, "rev-vdW-DF2, if every adsorbate crowds every other": {"50 to 150 °C": "no growth of Ni, with solid C favoured", "175 °C": "no growth of Ni, with solid Ni3N (which is unstable to its elements at 300 °C, and so stands for an impure film) favoured", "200 to 225 °C": "growth, with solid Ni3N (which is unstable to its elements at 300 °C, and so stands for an impure film) favoured; the deposit rises steeply with a longer dose of Ni(dmap)2, to several layers; the precursor by itself deposits more if its residues can form Ni3C (which is unstable to its elements at 300 °C, and so stands for an impure film)", "250 °C": "self-limited growth, with solid Ni3N (which is unstable to its elements at 300 °C, and so stands for an impure film) favoured", "275 °C": "unlimited growth, with solid C favoured", "300 to 650 °C": "unlimited growth, with solid C favoured; the precursor by itself deposits more if its residues can form Ni3C (which is unstable to its elements at 300 °C, and so stands for an impure film)"}}, "one_simulated_cycle": {"about": "Cycle 17 of rev-vdW-DF2's simulation at 325 °C, on each nm². Only the largest amounts are given.", "doses": [{"dose": "Ni(dmap)2", "gases_given_off_less_taken_up": {"CH3N(CH3)CH2C(CH3)O(g)": 55, "H2(g)": 39, "Ni(dmap)2(g)": -29, "HCN(g)": 6.2, "CO(g)": 1.1, "CO2(g)": 0.49, "H2O(g)": 0.15}, "left_after_its_purge": {"C2*": 2.0, "O*": 1.8, "N*": 0.62, "CN*": 0.35, "C*": 0.066}}, {"dose": "N2H4", "gases_given_off_less_taken_up": {"H2(g)": 2300, "N2H4(g)": -1200, "N2(g)": 1200, "HCN(g)": 4.4, "NHNH(g)": 1.3, "H2O(g)": 0.16, "NH3(g)": 0.031}, "left_after_its_purge": {"N*": 4.7, "O*": 1.7}}]}, "simulated_window_up_to_400_°C": {"rev-vdW-DF2": "300 to 325 °C", "r²SCAN+rVV10": "250 to 400 °C", "optB88-vdW": "none", "RPBE": "none", "agreement": "The functionals disagree on whether there is one.", "rev-vdW-DF2, if every adsorbate crowds every other": "none", "what the precursor's own deposition leaves of each window if its carbon can also become graphite with no barrier": {"rev-vdW-DF2": "300 to 325 °C", "r²SCAN+rVV10": "none"}, "caveat": "Within rev-vdW-DF2's window, a long dose of the precursor by itself favours solid C. It might go on decomposing on that solid, which the model can't show, so a real window may end far lower.", "solids_within_a_cycle": "At 325 °C rev-vdW-DF2 favours solid C after Ni(dmap)2, by 0.93 eV an atom; and Ni3N (which is unstable to its elements at 300 °C, and so stands for an impure film) after N2H4, by 0.11 eV an atom. The model keeps such atoms on top, for another dose to remove, so a real film may be less pure, or that solid.", "self-limited growth, without the window's other conditions": {"rev-vdW-DF2": "125 to 225 and 300 to 325 °C", "r²SCAN+rVV10": "175 to 400 °C", "optB88-vdW": "125 to 175 °C", "RPBE": "none"}}}